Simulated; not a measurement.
{"formula": "Ba3Sc2O5S", "space_group": "P4/mmm", "property": "elastic stiffness", "method": {"name": "r²SCAN, from the stresses under strains of about 1% with the atoms relaxed, at 0 K", "program": "dft", "known_error": "In our tests of r²SCAN on semiconductors and insulators without moments, the bulk modulus was typically 6% from the measured one (167 crystals), and the shear modulus 4%, mostly too high (57)."}, "notes": ["The constants are the independent ones, in Voigt's notation, with x along a and y in the plane of a and b.", "The first three moduli are a polycrystal's, as Hill's means of Reuss's and Voigt's bounds, and they give the sound speeds and the Debye temperature. The hydrostatic bulk modulus is a single crystal's, in the limit of zero pressure. The minimum conductivity is Cahill's estimate of what vibrations alone would carry in the same solid fully disordered, at high temperature, and isn't the crystal's.", "An elastically stable crystal can still have unstable vibrations.", "The remaining notes are on the crystal's structure and ground state.", "The gap in r²SCAN is typically 20 to 30% too narrow, by our tests."], "structure": {"cell": {"a": 4.145, "c": 11.433}, "sites": [["Ba", "1a", 0, 0, 0], ["Ba", "2g", 0, 0, 0.3479], ["Sc", "2h", 0.5, 0.5, 0.1733], ["O", "1c", 0.5, 0.5, 0], ["O", "4i", 0, 0.5, 0.1979], ["S", "1d", 0.5, 0.5, 0.5]], "relaxed_in": "r²SCAN", "starting_structure": "a calculated one, made by putting other elements into a structure from the Materials Project or the Crystallography Open Database and relaxing it with the learned potential PET-OMat"}, "values": {"bulk_modulus_GPa": 88.3, "shear_modulus_GPa": 41.7, "young_modulus_GPa": 108, "poisson_ratio": 0.3, "elastically_stable": true, "elastic_constants_GPa": {"C11": 173, "C12": 85.2, "C13": 50.6, "C33": 110, "C44": 28.5, "C66": 77.6}, "density_g_per_cm3": 5.19, "hydrostatic_bulk_modulus_GPa": 84.6, "bulk_modulus_bounds_GPa": [84.6, 92.1], "shear_modulus_bounds_GPa": [38.6, 44.9], "universal_anisotropy_index": 0.9, "bulk_over_shear_modulus": 2.12, "young_moduli_along_x_y_z_GPa": [124, 124, 90.6], "linear_compressibilities_along_x_y_z_per_TPa": [2.56, 2.56, 6.7], "longitudinal_sound_speed_km_per_s": 5.27, "transverse_sound_speed_km_per_s": 2.84, "mean_sound_speed_km_per_s": 3.17, "debye_temperature_K": 361, "minimum_lattice_thermal_conductivity_W_per_m_K": 0.89}, "ground_state": {"method": "r²SCAN", "program": "dft", "energy_above_hull_meV_per_atom": 0, "magnetic_order": "none"}, "run_times": {"this_property": ["r²SCAN relaxation in a fixed cell for the elastic constants, 2 runs (11 atoms, 100 k-points, 4 steps): 12 to 14 s each on 16 vCPUs (AMD EPYC).", "r²SCAN relaxation in a fixed cell for the elastic constants, 3 runs (11 atoms, 100 k-points): from 9 s (1 step) to 23 s (5 steps) on 4 vCPUs (AMD EPYC), summing to 53 s.", "Together these used 10 vCPU-minutes."]}}